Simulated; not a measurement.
{"formula": "BaMg2Bi2", "space_group": "P-3m1", "property": "point defect", "of": {"defect": "Al on Mg's site"}, "method": {"name": "r²SCAN+rVV10 supercell at one k-point, searched from several starting structures in PBEsol, corrected for its size, and set against HSE06's band edges", "program": "VASP 6.6.1, with our DFT code for the band edges and the permittivity, and pydefect 0.10.1 for the correction", "known_error": "Twenty donors' levels were 0.15 eV from measured ones on average, but the seven deeper than 0.1 eV were 0.4 off and the worst 1.4; formation energies were 0.5 eV off for Schottky and Frenkel pairs, nearly all in halides, and a like calculation of neutral oxygen vacancies was 0.8 eV off."}, "notes": ["Charges from +1 to −1 were calculated, in a supercell of 50 atoms whose images lie 11.8 Å apart. There, at one mean-value k-point, away from Γ, VASP relaxed eight defect structures with PBEsol, and then, with r²SCAN+rVV10, the best at each charge that the defect held. A relaxation stops, often at its first step in the second functional, once it is predicted to gain under 4 meV more in the first or 8 meV in the second, and that gain is counted. One that runs out of steps may have up to 50 meV left. The size correction (after Kumagai and Oba) uses a static permittivity of 15.5 to 17.2 by axis.", "Only the nearest neighbours are listed, so longer bonds may be left out.", "The remaining notes are on the crystal's structure and ground state.", "The ground state's two gaps alone don't show whether spin–orbit coupling has inverted the bands.", "Without spin–orbit coupling, the gap in r²SCAN+rVV10 of a compound of Pb, Bi or Po can be far wider than the real one, as it is in PbTe and Bi₂Te₃.", "With spin–orbit coupling a gap in r²SCAN+rVV10 is usually too narrow, unless the bands are inverted, so it needn't be nearer the real one than the gap without."], "caution": "Some of these results are doubtful; see the notes after them.", "values": {"host_band_gap_eV": 1.12, "stable_charges": [1, 0], "transition_levels": [{"charges": "+1/0", "above_valence_band_eV": 1.12, "below_conduction_band_eV": 0.0, "kind": "shallow donor"}], "formation_energy_with_fermi_level_at_valence_band_top_eV": {"+1": -0.07, "0": 1.04}, "formation_energy_with_fermi_level_in_mid_gap_eV": 0.49, "growth_for_these_energies": {"favours_the_defect": "most", "chemical_potentials_from_elements_at_0_K_eV": {"Al": 0.0, "Mg": -0.69}, "in_equilibrium_with": ["elemental Al", "solid BaMgBi₂ from our own calculations"]}}, "structure": {"cell": {"a": 4.864, "c": 8.247}, "sites": [["Ba", "1a", 0, 0, 0], ["Mg", "2d", "1/3", "2/3", 0.3778], ["Bi", "2d", "1/3", "2/3", 0.7357]], "relaxed_in": "r²SCAN+rVV10", "starting_structure": "a measured one from the Crystallography Open Database"}, "ground_state": {"method": "r²SCAN+rVV10", "program": "our DFT code", "energy_above_hull_meV_per_atom": 0, "magnetic_order": "none"}, "notes_on_the_results": {"notes": ["Aligned by the mean electrostatic potential, HSE06's valence-band top lies 0.15 eV below r²SCAN+rVV10's, and its conduction-band bottom level with r²SCAN+rVV10's, whose gap is 0.97 eV with the supercell's settings. These values leave out spin–orbit coupling, which narrows the ground state's gap by 0.59 eV. Unless it is said below, a deep level stays put while those edges move, so its depth changes by that edge's shift.", "The level (+1/0) is shallow: no deeper state of its electron was found by a search that began in PBEsol, and a hydrogen-like model with a calculated band mass of 0.1 free-electron masses binds it by under 0.01 eV.", "At a charge of +1, it has 4 Bi at 2.82 to 2.86 Å and 3 Mg at 3.52 Å, where Mg had 4 Bi at 2.96 Å and 3 Mg at 3.46 Å.", "At a charge of −1 the extra electrons spread widely from each of the search's usual starting structures that settled in PBEsol, whose conduction band lies too low. So four distorted starting structures were relaxed again at a k-point where that band lies 0.18 eV higher. None gave a settled structure with those electrons localised in the gap. A DX centre isn't ruled out.", "With the Fermi level less than 0.07 eV above the valence-band top its energy is below zero, so it would form until it had pushed the Fermi level back."]}, "run_times": {"this_property": ["Our DFT code, r²SCAN single point, 2 runs (5 atoms): 4 s (75 k-points) and 6 s (288 k-points) on 4 vCPUs (AMD EPYC).", "Our DFT code, r²SCAN single point with band energies, 4 runs (5 atoms): from 5 s (75 k-points, bands at 12 k-points) to 8 s (75 k-points, bands at 68 k-points) on 4 vCPUs (AMD EPYC), summing to 26 s.", "Our DFT code, HSE06 single point with band energies (5 atoms, 144 k-points, bands at 2 k-points): 38 s on 16 vCPUs (AMD EPYC).", "Our DFT code, r²SCAN DFPT Γ-point phonons, permittivity and Born charges with their ground state (5 atoms, 196 k-points, 847-point k-mesh for the density and further k-points of its own for the field's response): 57 s on 16 vCPUs (AMD EPYC).", "pydefect, finite-size charge corrections, 7 runs: 2 s each on 4 vCPUs, summing to 14 s.", "Its runs, timed or not, include those on the perfect crystal, and any on an element, but not those behind its hull of competing phases."]}}